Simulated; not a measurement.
{"formula": "SrPd3O6", "space_group": "Cmmm", "property": "electric field gradients and quadrupole couplings", "method": {"name": "r²SCAN", "program": "dft", "known_error": "In our tests on 74 crystals, 83 quadrupole couplings of various elements lay typically 10% from the measured ones, and within 25% four times in five, though small ones can be far off."}, "notes": ["The gradients are for atoms at rest. Vzz is the tensor's principal value of largest size. A coupling is the size of eQVzz/h, for the isotope's tabulated quadrupole moment Q (Stone, IAEA, INDC(NDS)-0833, 2021). A site's number counts its element's sites in the structure's order."], "caution": "Some of these results are doubtful; see the notes after them.", "values": {"sites": {"Sr": {"Vzz_1e21_V_per_m2": -16.8, "asymmetry": 0.39, "isotope": "87Sr", "quadrupole_coupling_size_MHz": 124, "highest_NQR_line_MHz": 20.4}, "Pd1": {"Vzz_1e21_V_per_m2": null}, "Pd2": {"Vzz_1e21_V_per_m2": null}, "O1": {"Vzz_1e21_V_per_m2": -15.3, "asymmetry": 0.96, "Vzz_axis": "along c", "isotope": "17O", "quadrupole_coupling_size_MHz": 9.49, "highest_NQR_line_MHz": 2.53}, "O2": {"Vzz_1e21_V_per_m2": -13.8, "asymmetry": 0.09, "Vzz_axis": "at 73° to its shortest bond (to Pd)", "isotope": "17O", "quadrupole_coupling_size_MHz": 8.53, "highest_NQR_line_MHz": 2.55}}}, "structure": {"cell": {"a": 7.314, "b": 10.38, "c": 3.192}, "sites": [["Sr", "2a", 0, 0, 0], ["Pd", "2b", 0.5, 0, 0], ["Pd", "4f", 0.25, 0.25, 0.5], ["O", "4j", 0, 0.1751, 0.5], ["O", "8p", 0.201, 0.3695, 0]], "relaxed_in": "r²SCAN", "starting_structure": "a calculated one, made by putting other elements into a structure from the Materials Project or the Crystallography Open Database and relaxing it with the learned potential PET-OMat"}, "ground_state": {"method": "r²SCAN", "program": "dft", "energy_above_hull_meV_per_atom": 0, "magnetic_order": "none"}, "notes_on_the_results": {"notes": ["In 10²¹ V/m², Vzz comes out as −7.29 (asymmetry 0.43) at Pd1 and −10.3 (asymmetry 0.46) at Pd2. That isn't given as a value, since it's what is left of large parts that cancel, on which our codes have disagreed.", "By Löwdin's projections, O1's p orbital along the axis of Vzz holds 1.87 electrons, and the two across it 1.53 each on average; O2's p orbital along the axis of Vzz holds 1.82 electrons, and the two across it 1.52 each on average. These counts move charge from anions to cations, so they compare only between sites with like neighbours, and to about 0.03 electron. In our tests such counts followed large changes of a gradient, but not always those of about 10%.", "At Sr, a coarser mesh of k-points may change the gradient by up to a quarter, or by 0.04 × 10²¹ V/m² where it is small.", "Where the asymmetry is near 1, Vzz's sign and axis say little.", "The remaining notes are on the crystal's structure and ground state.", "The ground state's bands, in r²SCAN, touch or overlap only slightly, and that functional can close a real gap."]}, "run_times": {"this_property": ["r²SCAN single point with electric field gradients, 2 runs (10 atoms): 13 s (1,440 k-points) and 18 s (3,146 k-points) on 16 vCPUs (AMD EPYC).", "r²SCAN single point (10 atoms, 720 k-points): 28 s on 4 vCPUs (AMD EPYC).", "Together these used 10 vCPU-minutes."]}}